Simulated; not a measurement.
{"material": "amorphous Ga₆₁Si₂₄In₈Zn₇ oxide", "nominal_atomic_percent": {"Ga": 23.6, "In": 3.09, "O": 61.32, "Si": 9.28, "Zn": 2.71}, "how_its_cells_were_made": "The learned potential PET-MAD-S 1.6 cooled 6 melts of about 97 atoms (starting temperature 3300 to 4100 K) at 72 to 91 K/ps, with its pressure corrected to DFT's, to 45% of their starting temperature, and then to 300 K in a few ps. VASP, in r²SCAN+rVV10 without spin, then relaxed each glass's atoms and volume at 0 K. Springs kept the hot anions from pairing. So fast a quench leaves more disorder than a real glass has, and the composition may really crystallise or unmix.", "cell": "Number 3 of 6. One cell's values scatter about the glass's.", "atoms_in_the_cell": {"Ga": 23, "In": 3, "O": 59, "Si": 9, "Zn": 2}, "structure": {"method": "A learned potential's quench, last relaxed in r²SCAN+rVV10 by our DFT code.", "cubic_cell_side_angstrom": 10.769, "positions_angstrom": {"Ga": [[9.39, 10.7, 7.05], [9.69, 7.11, 6.67], [8.44, 4.13, 3.78], [8.65, 0.76, 10.03], [0.79, 6.85, 0.45], [7.06, 2.26, 1.64], [4.61, 1.27, 7.14], [3.6, 7.78, 1.59], [1.56, 0.72, 8.65], [9.19, 4.76, 0.95], [9.33, 8.42, 9.2], [1.47, 8.46, 8.31], [0.82, 1.89, 1.09], [8.39, 3.0, 6.94], [3.47, 0.18, 1.57], [0.22, 6.05, 3.52], [0.93, 3.23, 3.59], [1.56, 0.79, 5.84], [4.2, 6.4, 4.62], [9.49, 0.56, 2.47], [5.44, 7.93, 9.31], [5.66, 0.22, 9.97], [2.98, 3.69, 5.82]], "In": [[3.19, 4.62, 2.2], [5.1, 5.05, 7.32], [5.13, 9.77, 4.04]], "O": [[8.13, 1.18, 6.37], [8.78, 10.16, 8.76], [4.31, 9.35, 2.12], [0.15, 5.85, 6.51], [7.88, 1.31, 3.12], [10.27, 8.16, 10.7], [4.49, 10.39, 6.07], [4.0, 0.85, 3.25], [6.33, 9.27, 10.05], [10.07, 3.36, 6.51], [8.16, 7.43, 5.76], [2.32, 5.5, 0.45], [4.11, 7.27, 10.56], [9.17, 2.21, 8.97], [5.42, 2.77, 2.15], [9.8, 9.63, 3.09], [4.56, 8.16, 7.73], [7.47, 4.41, 7.75], [8.11, 5.16, 10.34], [4.16, 6.4, 2.74], [0.28, 0.67, 7.23], [2.76, 1.03, 7.31], [6.59, 8.06, 3.81], [5.73, 1.82, 4.74], [8.07, 3.75, 1.99], [8.0, 5.87, 3.67], [6.22, 6.31, 8.78], [6.97, 10.51, 4.74], [1.82, 2.38, 4.97], [0.13, 7.67, 4.39], [5.88, 0.98, 8.35], [10.41, 5.97, 1.64], [3.47, 5.51, 5.99], [9.83, 0.44, 0.64], [10.48, 8.44, 7.71], [1.8, 3.83, 7.22], [1.79, 5.13, 3.68], [9.65, 9.66, 5.56], [4.11, 0.67, 10.74], [5.91, 5.98, 5.37], [3.82, 5.12, 8.96], [4.53, 3.08, 6.74], [2.27, 9.0, 6.82], [1.73, 6.95, 9.36], [4.03, 8.2, 5.04], [2.0, 2.99, 1.99], [1.28, 10.27, 4.56], [1.66, 0.26, 1.39], [0.98, 2.03, 9.81], [7.11, 1.17, 0.18], [8.72, 6.82, 8.4], [3.93, 3.6, 4.0], [1.49, 9.88, 9.47], [1.78, 8.04, 1.45], [10.64, 4.43, 8.8], [10.26, 3.35, 0.39], [7.78, 3.04, 5.04], [10.63, 1.9, 2.78], [10.22, 4.39, 3.87]], "Si": [[4.74, 2.28, 3.55], [3.85, 8.93, 6.51], [7.69, 5.61, 8.87], [3.07, 6.11, 9.89], [10.45, 3.04, 9.58], [0.33, 4.4, 7.19], [7.14, 6.78, 4.65], [0.02, 9.3, 4.4], [7.31, 1.37, 4.81]], "Zn": [[8.17, 9.12, 4.3], [0.71, 9.63, 0.54]]}}, "density": {"method": "The volume that VASP's r²SCAN+rVV10 gave after the learned potential's quench.", "known_error": "It was 4% from the measured density (root mean square) in 45 oxide glasses and dense films.", "g_per_cm3": 4.36}, "thermal_conductivity": {"method": "Calculated by the harmonic theory of Allen and Feldman, in r²SCAN+rVV10 without spin, by our plane-wave PAW DFT code. That relaxed the cell's atoms again at its volume, to 0.003 eV/Å, and found its force constants by perturbation theory, at 500 eV and Γ. They were interpolated to 4×4×4 wavevectors, with the long-ranged forces of the Born charges. A mode's diffusivity sums its couplings to the others by the heat flux, and we gave that sum's delta function a Gaussian's standard deviation of 1.2 meV, which is four spacings of the lower half of the modes. The modes have Bose–Einstein statistics, and the structure is frozen at every temperature. Anharmonicity, the long free paths of sound waves, any electrons' heat and a film's interfaces are left out.", "known_error": "It usually reads low, and it failed its check on films. For about 55 bulk oxide glasses at room temperature, it gave a median 0.8 of the measured value, and 0.65 to 1.1 for eight in ten. About a quarter of those were measured as diffusivities, which we multiplied by our own heat capacities. For 19 oxide and nitride films the median was 0.8 too, but that range was 0.5 to 1.6, and it predicted the changes between one laboratory's films no better than assuming none. In–Zn and In–Ga–Zn oxides read 0.45 to 0.75, and no oxide of Hf or Zr could be checked. Other temperatures are nearly unchecked, and the cold values can be much lower still, as Si₃N₄'s was at 100 K.", "at_300_k_w_per_m_k": 0.641, "along_x_y_and_z_at_300_k_w_per_m_k": [0.586, 0.683, 0.656], "by_temperature_w_per_m_k": {"100 K": 0.382, "150 K": 0.492, "200 K": 0.562, "250 K": 0.608, "300 K": 0.641, "400 K": 0.683, "500 K": 0.708, "600 K": 0.722}}, "dielectric_response": {"method": "Perturbation theory in r²SCAN+rVV10 by our DFT code, on a shifted 2×2×2 mesh, with the ions' part from the harmonic modes at Γ. One soft mode can dominate that part in a cell.", "known_error": "These weren't themselves checked against measurements. In 356 oxide cells both constants were a median 2% above those of a method in VASP, whose static constant erred by about 25% against measured oxides. That one was 1.6 to 1.8 times too high for five of nine films with much La or Zr, and only 0.4 to 0.6 of the four highest measured constants, those of Nb₂O₅, SrTa₂O₆, LaLuO₃ and a bismuth borate.", "electronic_dielectric_constant": 3.1, "static_dielectric_constant": 8.82, "mean_born_charges_e": {"Ga": 2.86, "In": 3.25, "O": -1.84, "Si": 3.21, "Zn": 2.07}}, "run_times": ["r²SCAN+rVV10 relaxation, perturbation theory with a field and Allen–Feldman sums in our DFT code (96 atoms): 546 s on 16 vCPUs (AMD EPYC)."]}